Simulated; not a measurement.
{"formula": "CuAlSe2", "space_group": "I-42d", "property": "relaxed structure and ground state", "method": {"name": "rVV10", "program": "VASP 6.6.1", "in_general": "The crystal is relaxed with density functional theory in VASP, a plane-wave PAW code, using rVV10, a nonlocal van der Waals functional, with spin. DFT starts from a learned potential's guess (PET-MAD or PET-OMat) where that lies near the starting structure, and from the starting structure too where the guess goes far. A few collinear magnetic orders are tried wherever a moment survives, and the relaxation keeps the starting symmetry unless such an order lowers it. All this is at 0 K, for perfectly ordered crystals, without zero-point energy, spin–orbit coupling or a Hubbard U. VASP gives the energies, forces and stresses, and our own optimiser moves the atoms and the cell, with the stress corrected for the finite cutoff."}, "values": {"volume_Å3_per_atom": 22.66, "density_g_per_cm3": 4.55, "formation_energy_eV_per_atom": -0.612, "band_gap_eV": 0.62, "least_direct_gap_eV": 0.62, "magnetic_order": "none"}, "structure": {"cell": {"a": 5.686, "c": 11.216}, "sites": [["Cu", "4a", 0, 0, 0], ["Al", "4b", 0, 0, 0.5], ["Se", "8d", 0.2525, 0.25, 0.125]], "relaxed_in": "rVV10", "starting_structure": "a measured one from the Crystallography Open Database", "before_relaxation": {"space_group": "I-42d", "cell": {"a": 5.617, "c": 10.922}, "sites": [["Cu", "4a", 0, 0, 0], ["Al", "4b", 0, 0, 0.5], ["Se", "8d", 0.26, 0.25, 0.125]]}}, "measured": ["Measured at an unlisted temperature: a = 5.617 Å and c = 10.922 Å (Hahn et al., Zeitschrift für anorganische und allgemeine Chemie 271, 153, 1953; COD 1542202). The relaxed volume is 5.2% larger. In the measured cell, the relaxed fractional coordinates put every atom within 0.05 Å of its measured place."], "notes_on_the_results": {"notes": ["Relaxed CuAlSe₂: space group I-42d, 8 atoms in the primitive cell, 22.66 Å³ per atom, 4.55 g/cm³", "Neighbours: Cu has 4 Se at 2.46 Å [CuSe₄ tetrahedron]. Al has 4 Se at 2.44 Å [AlSe₄ tetrahedron]. Se has 2 Al at 2.44 Å and 2 Cu at 2.46 Å. The shortest Cu–Cu distance is 3.99 Å, Cu–Al 3.99 Å and Al–Al 3.99 Å.", "Formation energy: −0.612 eV per atom, from fcc Cu (space group Fm-3m), fcc Al (space group Fm-3m) and trigonal Se (space group P3_121).", "Magnetism: no moments survive from a start with parallel spins.", "Band gap (rVV10): 0.62 eV, direct, at Γ."]}, "run_times": {"this_calculation": ["VASP, rVV10 single point, 3 runs (8 atoms): from 23 s (32 k-points, spin-polarised, light settings) to 32 s (147 k-points) on 16 vCPUs (Intel Xeon), summing to 86 s.", "The learned potential PET-OMat, finite-difference Hessian to precondition DFT's relaxation (8 atoms): 9 s on 4 vCPUs (AMD EPYC).", "VASP, rVV10 relaxation (8 atoms, 75 k-points, 3 steps): 63 s on 16 vCPUs (Intel Xeon).", "VASP, rVV10 single point with band energies (8 atoms, 147 k-points, bands at 73 k-points): 55 s on 16 vCPUs (Intel Xeon).", "Together these used 55 vCPU-minutes."]}}